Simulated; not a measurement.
{"formula": "SrLaIn2", "space_group": "Pmmm", "property": "relaxed structure and formation energy", "method": {"name": "r²SCAN", "program": "dft", "known_error": "On alloys and other crystals with few anions or none in our tests, it missed measured formation enthalpies by 0.05 eV per atom and volumes by 1.5% on average. Its competing phases and elements may have used any of our builds. Put on one zero, their energies agreed within 0.13 meV per atom in nine of ten, but about one magnetic run in fifty ended in another state."}, "notes": ["DFT took every step of the relaxation. No distortion of lower symmetry was looked for, except any that an order of spins or orbitals brings, so the crystal may be unstable against one.", "The hull is built from a list of measured and predicted phases of these elements, in the same method. Most of those were relaxed by a learned potential and then loosely by DFT, which in a few left the potential's cell as it was.", "The states at the Fermi level are averaged over about 0.1 eV.", "The formation energy is relative to fcc Sr (ferromagnetic in r²SCAN, unlike the real metal; the moments lower that metal by about 8 meV per Sr atom), double hcp La and tetragonal In."], "caution": "Some of these results are doubtful; see the notes after them.", "structure": {"cell": {"a": 3.69, "b": 4.668, "c": 7.425}, "sites": [["Sr", "1a", 0, 0, 0], ["La", "1c", 0, 0, 0.5], ["In", "2t", 0.5, 0.5, 0.2723]], "relaxed_in": "r²SCAN", "before_relaxation": {"source": "a calculated one from the Alexandria database", "space_group": "Pmmm", "cell": {"a": 3.722, "b": 4.603, "c": 7.535}, "sites": [["Sr", "1a", 0, 0, 0], ["La", "1c", 0, 0, 0.5], ["In", "2t", 0.5, 0.5, 0.272]]}}, "values": {"formation_energy_eV_per_atom": -0.569, "energy_above_hull_meV_per_atom": 43, "cohesive_energy_eV_per_atom": 3.2, "band_gap_eV": 0.0, "states_at_fermi_level_per_eV_per_atom": 0.47, "unenhanced_sommerfeld_coefficient_mJ_per_K2_per_mol_of_atoms": 1.1, "density_g_per_cm3": 5.92, "volume_Å3_per_atom": 31.98, "magnetic_order": "none", "dimensions_of_bonding": 3, "is_polar": false, "nearest_neighbours_Å": {"In–In": 3.38, "La–In": 3.42, "Sr–In": 3.6}, "neighbours": {"Sr": "8 In at 3.60 Å, 2 Sr at 3.69 Å and 2 La at 3.71 Å [cuboctahedron]", "La": "8 In at 3.42 Å, 2 La at 3.69 Å and 2 Sr at 3.71 Å [cuboctahedron]", "In": "3 In (1 at 3.38 and 2 at 3.69 Å), 4 La at 3.42 Å and 4 Sr at 3.60 Å"}, "lowest_mixture_of_other_formulas": [{"formula": "LaIn", "space_group": "I4/mmm", "share_of_atoms": 0.5, "formation_energy_eV_per_atom": -0.66, "structure_is_from": "our own calculations"}, {"formula": "SrIn", "space_group": "Fdd2", "share_of_atoms": 0.5, "formation_energy_eV_per_atom": -0.564, "structure_is_from": "the Materials Project"}], "energy_above_that_mixture_meV_per_atom": 43, "lower_form_from_a_second_start": {"space_group": "P4/mmm", "cell": {"a": 3.966, "c": 8.174}, "sites": [["Sr", "1a", 0, 0, 0], ["La", "1b", 0, 0, 0.5], ["In", "2h", 0.5, 0.5, 0.2575]]}}, "notes_on_the_results": {"notes": ["Started from a learned potential's guess instead, DFT relaxes the crystal into another form, with space group P4/mmm and 32.15 Å³ per atom, which is 15 meV per atom lower.", "Neighbours in that form: Sr has 8 In at 3.51 Å, 4 Sr at 3.97 Å and 2 La at 4.09 Å. La has 8 In at 3.43 Å, 4 La at 3.97 Å and 2 Sr at 4.09 Å. In has 4 La at 3.43 Å and 4 Sr at 3.51 Å. The shortest In–In distance is 3.96 Å.", "The other values and the later notes are of the crystal, and not of that form.", "Another structure of this formula, one built by analogy with a form of SrLaGa₂, in space group P2_1/m, lies 36 meV per atom below the crystal. That structure has a formation energy of −0.605 eV per atom and 34.6 Å³ per atom, and is listed with 8 atoms in its primitive cell. On its own mesh of k-points, that structure's gap is zero in r²SCAN.", "No lower state came from starting with parallel or opposed spins."]}, "run_times": {"relaxation_and_ground_state": ["The learned potential PET-MAD, first guess at the structure, which DFT may not use (4 atoms): 13 s on 4 vCPUs (AMD EPYC).", "r²SCAN single point, 20 runs: from 5 s (4 atoms, 294 k-points, light settings) to 19 s (4 atoms, 90 k-points, spin-polarised) on 4 vCPUs (Intel Xeon), summing to 3.6 min.", "r²SCAN relaxation, 3 runs (4 atoms): from 13 s (108 k-points, 3 steps) to 29 s (294 k-points, 6 steps) on 4 vCPUs (Intel Xeon), summing to 65 s.", "r²SCAN relaxation, 2 runs (4 atoms, 5 steps): 6 s (1,620 k-points) and 28 s (1,694 k-points) on 16 vCPUs.", "r²SCAN single point with band energies (4 atoms, 336 k-points, bands at 293 k-points): 13 s on 4 vCPUs (Intel Xeon).", "Together these used 29 vCPU-minutes."]}}